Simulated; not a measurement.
{"formula": "La6GeAs3Cl2", "space_group": "C2/m", "property": "orbital make-up of the electronic states", "method": {"name": "r²SCAN+rVV10, with Löwdin's projections of the states", "program": "our DFT code", "known_error": "In our tests on 61 crystals, our DFT code and VASP agreed within 0.05 eV on a centre and 1 point on a share nine times in ten, but another choice of orbitals often changes a share by 10 to 60% of itself, and typically moves a centre by 0.1 eV, or by 0.3 for an early metal's d and 0.7 for a metal's p."}, "notes": ["Our DFT code projects the states on free atoms' orbitals, made orthogonal by Löwdin's method, and our own script averages over energy, so counts and shares are approximate.", "A shell's centre is the mean energy of the middle 80% of its filled states, over all its element's atoms, and its marks are the means around their 10% and 90% points. Its count includes its share of the bonds, so a formally empty shell has one too.", "Energies are from the Fermi level, and states are counted down to −12 eV, or −17 for La 5d, Ge 4s, Ge 4p, As 4s, As 4p and Cl 3p. A shell may have gaps between its marks, so its centre is a mean and needn't be a level. Weight in a distant band can pull a mark far out, and the centre too.", "Densities of states are of both spins, and are converged to about 5%, except beside narrow peaks and in dips. Those at the Fermi level are averaged over about 0.1 eV, so beside a steep edge they take in its tail.", "The rest of the states lies in shells that aren't named, such as most elements' outer s, or in no orbital, as between the atoms. Most metals' empty p shells aren't projected on, so their neighbours' counts and shares take in part of that weight.", "The d shell of La is wide enough to take in part of the neighbours' states, so its weight in the filled states and at the Fermi level can be too high.", "The f shell of La is empty in the free atom, so its count is mixed in from other states, and its weight in the filled states and at the Fermi level depends much on the projection."], "structure": {"cell": {"a": 7.489, "b": 12.953, "c": 7.473, "beta": 109.44}, "sites": [["La", "4i", 0.2379, 0, 0.7411], ["La", "8j", 0.2487, 0.1622, 0.2595], ["Ge", "2a", 0, 0, 0], ["As", "2d", 0, 0.5, 0.5], ["As", "4h", 0, 0.1686, 0.5], ["Cl", "4g", 0, 0.3336, 0]], "relaxed_in": "r²SCAN+rVV10", "starting_structure": "a calculated one from the Alexandria database"}, "values": {"filled_shells": {"La 5d": {"electrons_per_atom": 2.0, "centre_eV": -2.65, "lower_mark_eV": -8.2, "upper_mark_eV": -0.4}, "La 4f": {"electrons_per_atom": 0.2, "centre_eV": -2.02, "lower_mark_eV": -6.0, "upper_mark_eV": -0.2}, "Ge 4s": {"electrons_per_atom": 1.3, "centre_eV": -7.8, "lower_mark_eV": -7.9, "upper_mark_eV": -7.2}, "Ge 4p": {"electrons_per_atom": 3.0, "centre_eV": -1.51, "lower_mark_eV": -2.7, "upper_mark_eV": -1.1}, "As 4s": {"electrons_per_atom": 1.4, "centre_eV": -10.61, "lower_mark_eV": -10.7, "upper_mark_eV": -10.4}, "As 4p": {"electrons_per_atom": 3.7, "centre_eV": -2.74, "lower_mark_eV": -3.3, "upper_mark_eV": -2.2}, "Cl 3p": {"electrons_per_atom": 5.3, "centre_eV": -6.83, "lower_mark_eV": -7.0, "upper_mark_eV": -6.6}}, "states_at_the_fermi_level_per_eV_per_atom": 0.43, "mean_states_per_eV_per_atom_in_ranges_from_the_fermi_level": {"−1.5 to 0 eV": 0.37, "−0.3 to 0 eV": 0.37, "0 to 0.3 eV": 0.46, "0 to 1.5 eV": 0.78}, "shares_at_the_fermi_level_percent": {"La 5d": 75, "La 4f": 12, "As 4p": 4, "Ge 4p": 3, "Cl 3p": 1, "the rest": 4}, "states_at_the_fermi_level_per_eV_per_atom_of_its_element": {"La 5d": 0.65, "La 4f": 0.1, "Ge 4s": 0.002, "Ge 4p": 0.18, "As 4s": 0.002, "As 4p": 0.063, "Cl 3p": 0.038}}, "ground_state": {"method": "r²SCAN+rVV10", "program": "our DFT code", "energy_above_hull_meV_per_atom": 0, "magnetic_order": "none"}, "notes_on_the_results": {"notes": ["Within 1.5 eV of the Fermi level the density of states, per eV and atom and averaged over about 0.1 eV, is highest (1.85) at the upper end of that range. Within 1.5 eV of the Fermi level it is lowest (0.11) at −0.95 eV."]}, "run_times": {"this_property": ["Our DFT code, r²SCAN+rVV10 single point with density of states (12 atoms, 180 k-points, 1,210-point k-mesh for the density of states): 1.8 min on 16 vCPUs (Intel Xeon)."]}}